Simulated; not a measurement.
{"property": "XPS core-level shifts at a defect", "host": "wurtzite AlN", "formula": "AlN", "space_group": "P6_3mc", "defect": "B on a site of Al next to Hf on a site of Al", "symbol": "B_Al–Hf_Al(+1)", "charge": 1, "series": ["Core-level shifts of B in wurtzite AlN", "Core-level shifts of Hf in wurtzite AlN", "Core-level shifts of the host's atoms around a guest on a site of Al next to Hf on a site of Al in wurtzite AlN"], "method": "Every value is calculated by DFT, and not measured, in the plane-wave PAW program VASP 6.6.1. The cell has 160 sites, on a lattice from r²SCAN in our DFT code, with one mean-value k-point, a cutoff of 410 eV and the PAW files Al_GW, B_GW, Hf_sv_GW and N. The start is the lowest state of this charge in an earlier search of many sites, shapes and spins, in r²SCAN and HSE06. Its relaxation is in the meta-GGA r²SCAN, as a closed shell. That state's bonds, charges and core levels are used to choose at most three atoms, within 5.5 Å of the defect. On that structure, r²SCAN, the screened hybrid HSE06 and the GGA PBEsol give each one's binding energy as the difference of two total energies (ΔSCF), without and with a whole core hole. Its electron leaves the cell, the valence electrons relax, and the atoms and the other core electrons are held. The hole has no spin, and there is no spin–orbit coupling. Such an energy holds a constant of the PAW file, so only its shift is given, from a reference in the same supercell. Our own code aligns each cell with the perfect one by its far atoms' core levels, and takes out the potential of a charged defect's images, as Kumagai and Oba's point charges (Phys. Rev. B 89, 195205) in the crystal's calculated static permittivity. Bader charges are from critic2, with the smooth valence density summed in the whole density's basins, so they can differ from all-electron ones. The warm-ups start from neutral atoms' density, which in a charged cell draws a harmless warning from VASP's mixer (BRMIX).", "definitions": "A positive shift is to a higher binding energy. It's that between two peaks of one sample, with one Fermi level, in the limit of few defects. A defect that moves the Fermi level also moves all the peaks together, which isn't counted. A charged defect's own potential is counted, with no screening by free carriers or by a nearby defect of the other sign. The initial-state part is from the Kohn–Sham core level in the ground state, and the screening part is the rest, which is negative where the electrons screen the hole better than at the reference. The final state is the one that an SCF with a closed shell reached, and there are no satellites, widths or intensities. Few atoms lie beside a dilute defect, so a shift doesn't show that its peak could be seen. A small v is a vacancy.", "lab_check": "This method missed its lab check, whose mark was a mean miss of 25%. On 36 shifts of a host's atom with one or two known bonds changed, r²SCAN's mean miss was 0.63 eV, or 56% of the measured shifts' mean size (59% in HSE06 and 52% in PBEsol). Of the 34 that were measured at 0.3 eV or more, it gave 33 the right sign and 1 almost no shift, but it gave the smaller shift of Si–H in silicon the wrong sign. All are lines of O, C, Si, Ge or As, so no metal's line was checked, and none was measured at a lone defect in a bulk crystal. They are of the same bond at a surface, at an interface or in a film, where its strain, screening and charge differ. Our shift was too large in 13 of the 14 where our defect was charged (mostly O–H), and too small in 15 of the 22 where it was neutral. On 6 shifts between two forms of a guest, mostly in heavily doped or implanted samples, r²SCAN's mean miss was 2.55 eV (89%), with every sign right. Most of that miss is from two shifts in SiO₂ between forms of opposite charge, which it made about 2.5 times too large.", "known_error": "In our tests in r²SCAN, a cell about twice as large moved 35 shifts at 16 charged defects by a mean 0.02 eV (1.5% of their mean size) and at most 0.08, and 12 shifts at 6 neutral ones by a mean 0.04 eV (6%) and at most 0.15, at a deep defect in silicon. A cutoff of 600 eV with harder PAW files for the light elements moved 20 shifts by a mean 0.01 eV (0.7%). Like atoms' core levels in the perfect cells differ by up to 0.04 eV, and mostly by under 0.01, so a shift of under 0.1 eV means little. Searching 61 defects again, with three times the random moves, found a lower state at 7 of their 183 stable charges (4%).", "notes": ["In our test on one pair of gas molecules, the frozen core of this PAW file for B made the B 1s shift 7% larger than all-electron ΔSCF's in PySCF.", "In our tests on a few gas molecules, this PAW file for Hf, with its frozen core, made Hf 4f shifts from the HfO₂ molecule's line about 0.3 eV (19%) larger than all-electron ΔSCF's in PySCF."], "lines": [{"line": "B 1s", "atom": "B1", "which": "the defect's own B", "neighbours_in_r²SCAN": "4 N at 1.63 to 1.69 Å", "Bader_charge_in_r²SCAN_e": 2.14, "against": "the line of B_Al(0) in the same crystal", "shift_eV": {"r²SCAN": 0.49, "HSE06": 0.49, "PBEsol": 0.47}, "agreement_between_methods": "The three methods agree on the sign. They span 0.02 eV, or 4% of their mean size.", "parts_in_r²SCAN_eV": {"initial_state": 0.49, "screening": 0.0}, "alignment_and_images_included_in_r²SCAN_eV": 0.48, "reference_sites_in_r²SCAN": [{"neighbours": "4 N at 1.66 to 1.68 Å", "Bader_charge_e": 2.13}]}, {"line": "Hf 4f", "atom": "Hf2", "which": "the defect's own Hf", "neighbours_in_r²SCAN": "5 N at 2.02 to 2.87 Å", "Bader_charge_in_r²SCAN_e": 2.24, "against": "the line of Hf_Al(+1) in the same crystal", "shift_eV": {"r²SCAN": -0.02, "HSE06": -0.01, "PBEsol": -0.01}, "agreement_between_methods": "The three methods agree that it's within 0.1 eV of zero. They span 0.01 eV.", "parts_in_r²SCAN_eV": {"initial_state": 0.0, "screening": -0.02}, "alignment_and_images_included_in_r²SCAN_eV": -0.07, "reference_sites_in_r²SCAN": [{"neighbours": "5 N at 2.02 to 2.92 Å", "Bader_charge_e": 2.23}]}, {"line": "N 1s", "atom": "N5", "which": "the N whose bonds the defect changes most, or one of several such, which is on or near a site of its own, 1.7 Å from the nearest part of the defect", "neighbours_in_r²SCAN": "1 B at 1.69 Å, 2 Al at 1.94 to 1.95 Å and 1 Hf at 2.05 Å", "Bader_charge_in_r²SCAN_e": -2.12, "against": "the line of N in the perfect crystal", "shift_eV": {"r²SCAN": 0.71, "HSE06": 0.75, "PBEsol": 0.73}, "agreement_between_methods": "The three methods agree on the sign. They span 0.04 eV, or 5% of their mean size.", "parts_in_r²SCAN_eV": {"initial_state": 0.99, "screening": -0.28}, "alignment_and_images_included_in_r²SCAN_eV": 0.43, "reference_sites_in_r²SCAN": [{"neighbours": "4 Al at 1.89 to 1.90 Å", "Bader_charge_e": -2.4}]}], "structure_in_r²SCAN": {"shape": "One B lies on a 4-fold site of Al, with 4 N at 1.63 to 1.69 Å. One Hf lies on a 4-fold site of Al, with 5 N at 2.02 to 2.87 Å. Those two atoms are 3.13 Å apart.", "largest_force_eV_per_Å": 0.02, "triplet_above_the_closed_shell_at_this_structure_and_k_point_eV": 4.97, "nearest_and_most_shifted_atoms": {"columns": "atom, x, y and z (Å from the defect's middle), Bader charge (e), and initial-state shift (eV; Al 2p, B 1s, Hf 4f and N 1s) from its own site in the perfect crystal, or for one of the defect's own atoms from its reference", "rows": ["B1 1.563 -0.006 0.064 +2.14 +0.49", "Hf2 -1.563 0.006 -0.064 +2.24 +0.00", "N3 2.898 -0.778 -0.480 -2.32 +0.76", "N4 1.500 0.004 1.725 -2.32 +0.78", "N5 0.239 -0.860 -0.535 -2.12 +0.99", "N6 1.493 1.594 -0.488 -2.32 +0.90", "N7 -1.620 1.949 -0.600 -2.17 +0.76", "N8 -3.286 -0.949 -0.597 -2.19 +0.73", "N9 -1.614 0.014 1.980 -2.19 +0.90", "N10 -1.597 0.001 -2.934 -2.39 +0.97", "Al11 3.038 -0.875 2.471 +2.40 +0.38", "Al12 4.549 0.035 0.046 +2.40 +0.30", "Al13 1.499 1.781 2.466 +2.40 +0.44", "Al14 3.020 -0.860 -2.419 +2.40 +0.40", "Al15 3.018 -2.643 0.045 +2.40 +0.44", "Al16 0.033 -0.899 -2.474 +2.39 +0.59"]}, "references": {"B_Al(0)": "One B lies on a 4-fold site of Al, with 4 N at 1.66 to 1.68 Å.", "Hf_Al(+1)": "One Hf lies on a 4-fold site of Al, with 5 N at 2.02 to 2.92 Å."}, "primitive_cell_Å": ["3.1071 0.0000 0.0000", "-1.5536 2.6908 0.0000", "0.0000 0.0000 4.9789"], "supercell_matrix": [[-4, 0, 0], [1, -2, 2], [2, 5, 0]], "nearest_image_Å": 12.4}, "run_times": ["r²SCAN relaxation in VASP, with core levels and a triplet's single point, 3 runs (160 atoms): 561 to 933 s each on 16 vCPUs (AMD EPYC, Intel Xeon).", "r²SCAN relaxation of the perfect cell in VASP, with core levels (160 atoms): 205 s on 16 vCPUs (AMD EPYC).", "r²SCAN single point in VASP, and its Bader charges in critic2, 4 runs (160 atoms): 183 to 316 s each on 16 vCPUs (AMD EPYC, Intel Xeon).", "r²SCAN single points without a core hole and with each, in VASP, from a semilocal warm-up, 4 runs (160 atoms): 305 to 1,052 s each on 16 vCPUs (AMD EPYC).", "HSE06 single point without a core hole, in VASP, from a semilocal warm-up, 4 runs (160 atoms): 448 to 660 s each on 16 vCPUs (Intel Xeon).", "HSE06 single point with a core hole, in VASP, from a semilocal warm-up, 6 runs (160 atoms): 400 to 740 s each on 16 vCPUs (AMD EPYC, Intel Xeon).", "PBEsol single points without a core hole and with each, in VASP, from a semilocal warm-up, 4 runs (160 atoms): 100 to 425 s each on 16 vCPUs (AMD EPYC, Intel Xeon).", "PBEsol single point without a core hole, in VASP, from a semilocal warm-up (160 atoms): 59 s on 16 vCPUs (Intel Xeon)."]}